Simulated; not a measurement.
{"formula": "La2Ag3ZnSn4", "space_group": "P-4m2", "property": "plasma frequency and Fermi velocity", "method": {"name": "r²SCAN", "program": "The DFT code and BoltzTraP2 26.3.1", "known_error": "In our tests on 28 metals, its plasma frequencies missed the measured ones by 13% in the median and were mostly too high, most of all in the magnets Fe and FeSn, at 1.7 and 2.6 times the measured."}, "notes": ["BoltzTraP2 interpolated the bands from 550 irreducible k-points. The sums over the Fermi surface are at 300 K, without spin–orbit coupling. The plasma frequency is Drude's, unscreened. All electrons are taken to have one mean free path λ, which isn't calculated. Correlations that make electrons heavier are left out."], "structure": {"cell": {"a": 4.556, "c": 11.731}, "sites": [["La", "2g", 0, 0.5, 0.2405], ["Ag", "1a", 0, 0, 0], ["Ag", "2g", 0, 0.5, 0.6414], ["Zn", "1b", 0.5, 0.5, 0], ["Sn", "1c", 0.5, 0.5, 0.5], ["Sn", "1d", 0, 0, 0.5], ["Sn", "2g", 0, 0.5, 0.8674]], "relaxed_in": "r²SCAN", "starting_structure": "a calculated one from the Alexandria database"}, "values": {"plasma_frequency_eV": 3.79, "rms_fermi_velocity_1e5_m_per_s": 7.02, "resistivity_times_mean_free_path_1e-16_ohm_m2": 27.8, "lowest_plasma_frequency_eV": 1.63, "highest_plasma_frequency_eV": 4.49, "resistivity_times_mean_free_path_along_best_axis_1e-16_ohm_m2": 20.8, "resistivity_times_mean_free_path_along_worst_axis_1e-16_ohm_m2": 84.7}, "ground_state": {"method": "r²SCAN", "program": "dft", "energy_above_hull_meV_per_atom": 25, "magnetic_order": "none"}, "notes_on_the_results": {"notes": ["The plasma frequency is 4.49 eV in the ab plane and 1.63 along c, with a root mean square of 3.79. On their own k-mesh, these sums have 0.27 states per eV and atom at the Fermi level.", "The resistivity times λ is 20.8 × 10⁻¹⁶ Ω m² in the ab plane and 84.7 along c, with a harmonic mean of 27.8."]}, "run_times": {"this_property": ["r²SCAN single point with band energies (10 atoms, 196 k-points, bands at 40 k-points): 32 s on 4 vCPUs (AMD EPYC).", "r²SCAN single point with band energies, 6 runs (10 atoms, 196 k-points): from 12 s (bands at 93 k-points) to 43 s (bands at 320 k-points) on 16 vCPUs (AMD EPYC), summing to 3.1 min.", "BoltzTraP2, band interpolation and Boltzmann transport, 4 runs (10 atoms, 5 bands): from 4 s (40 irreducible k-points) to 6 s (550 irreducible k-points) on 4 vCPUs (AMD EPYC), summing to 19 s.", "Together these used 54 vCPU-minutes."]}}